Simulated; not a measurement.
{"material": "amorphous Zn₅₁In₃₃Mg₁₆ oxide", "family": "amorphous oxide semiconductors", "design": {"base": "Zn", "second": "Mg", "second_percent": 16, "third": "In", "third_percent": 33, "fourth": null, "fourth_percent": 0}, "nominal_atomic_percent": {"In": 15.24, "Mg": 7.39, "O": 53.81, "Zn": 23.56}, "method": "One cell of this glass, which learned potentials quenched from the melt and DFT then relaxed. One cell's values scatter about the glass's. Springs kept the hot anions from pairing. So fast a quench leaves more disorder than a real glass has, and the composition may really crystallise or unmix. VASP then calculated the cells in r²SCAN+rVV10 at one k-point, without spin. A cell counts as relaxed if no force is over 0.15 eV/Å. A learned potential proposes how the ions follow a strain or a field, and directions in which it slides are pinned. That can leave one cell's modulus a fifth too high. The moduli are Voigt's averages, an upper bound. Neighbours are counted within 1.32 times the cation's usual distance to its three nearest anions, and their means are over the cations. The mean bond length averages each kind of bond's median. The formation energy is from the elements' crystals and molecules, whose runs had their own cutoff and k-meshes, with no correction. The electrons' responses are plain r²SCAN's. ε∞ is from our DFT code, by perturbation theory on a 3×3×3 mesh, with the cells as VASP had relaxed them. The ions' part of κ is VASP's, with Born charges from a finite field at one k-point. The spectrum is VASP's, of independent electrons on a 3×3×3 mesh, with the empty bands raised by HSE06's shift. Tauc's line is fitted where α is 30,000 to 200,000 per cm, and no gap is given where it ends well below the cells' lowest transitions. The index is at 633 nm, from our DFT code's ε∞, with that spectrum's dispersion.", "check_against_measurements": {"summary": "Against measurements on dense films and bulk glasses of oxides and oxynitrides, this method's mean error, and its root-mean-square error in a change, were: density 1% low and 5% (45 cases); Young's modulus 18% low and 21% (29 cases); index 1% high and 3% (34 cases); dielectric constant κ 3% low and 37% (76 cases); Tauc gap 13% low and 23% (31 cases, and 1 with no value). Over amorphous materials of all sorts, they were 1% high and 2% for 50 bond lengths, and 1% high and 13% for 53 coordination numbers. No formation energy or thermal conductivity was compared. Those cases had ε∞ from VASP's finite field at one k-point, so the index and κ with our DFT code's ε∞ haven't been compared with measurements.", "properties": {"density": {"bar": "met", "least_change_taken_as_resolved": "12%"}, "Young's modulus": {"bar": "missed, with an error in a change of 21% (23% among films), against a bar of 11% and 64% for predicting no change", "least_change_taken_as_resolved": "26%"}, "refractive index": {"bar": "missed, with an error in a change of 4.1% among films, against a bar of 3.5% and 19% for predicting no change", "least_change_taken_as_resolved": "7%"}, "dielectric constant κ": {"bar": "missed, with an error in a change of 37% (45% among films), against a bar of 15% and 90% for predicting no change", "least_change_taken_as_resolved": "57%"}, "mean bond length": {"bar": "missed, with an error in a change of 2.7% among films, against a bar of 2% and 22% for predicting no change", "least_change_taken_as_resolved": "4%"}, "mean coordination number": {"bar": "missed, with an error in a change of 13% (15% among films), against a bar of 10% and 69% for predicting no change", "least_change_taken_as_resolved": "17%"}}}, "atoms_in_the_cell": {"In": 16, "Mg": 7, "O": 55, "Zn": 24}, "density_g_per_cm3": 5.86, "youngs_modulus_gpa": 105.463, "mean_coordination": 4.809, "mean_bond_length_angstrom": 2.063, "formation_energy_ev_per_atom": -1.788, "static_dielectric_constant": 14.102, "refractive_index": 2.138, "bulk_modulus_gpa": 101.35, "shear_modulus_gpa": 39.75, "electronic_dielectric_constant": 4.29, "hse06_gap_between_levels_at_gamma_ev": 2.173, "failures": [], "structure_from_the_learned_potential": {"cubic_cell_side_angstrom": 10.82, "positions_angstrom": {"In": [[3.312, 5.321, 8.882], [1.008, 0.412, 10.299], [6.637, 8.181, 4.516], [3.1, 0.408, 2.074], [3.586, 0.736, 8.443], [9.096, 1.9, 9.604], [2.315, 5.728, 3.399], [0.319, 8.784, 2.018], [9.926, 4.898, 3.704], [3.744, 3.09, 5.905], [5.959, 0.918, 5.314], [9.917, 7.614, 5.249], [7.639, 6.776, 7.296], [0.201, 7.154, 8.494], [4.395, 2.726, 10.649], [6.446, 0.288, 9.786]], "Mg": [[8.883, 2.241, 4.271], [1.788, 3.684, 1.093], [1.001, 9.897, 7.561], [8.717, 10.483, 6.728], [0.431, 1.944, 6.879], [6.875, 5.259, 3.599], [7.38, 2.896, 1.675]], "O": [[10.192, 9.267, 3.822], [7.076, 9.368, 10.795], [2.774, 2.434, 2.35], [3.816, 4.484, 4.325], [10.656, 1.472, 3.561], [9.592, 7.979, 0.976], [8.018, 0.67, 5.186], [0.359, 9.252, 9.339], [5.254, 2.019, 8.804], [5.917, 2.931, 5.784], [1.68, 2.986, 5.709], [4.864, 9.985, 8.925], [9.669, 0.266, 10.764], [7.462, 6.215, 0.319], [1.138, 10.575, 1.466], [4.804, 7.432, 0.268], [3.395, 7.186, 4.788], [10.611, 0.17, 6.376], [5.874, 4.129, 2.143], [2.572, 7.186, 9.552], [1.982, 7.612, 2.268], [10.247, 2.99, 8.229], [5.077, 4.65, 10.128], [7.178, 9.423, 2.898], [7.44, 4.677, 8.052], [9.62, 6.071, 6.841], [8.146, 8.591, 6.063], [8.778, 7.624, 9.032], [0.801, 4.278, 2.712], [3.168, 0.91, 10.662], [0.081, 5.66, 9.991], [8.73, 6.638, 3.707], [4.341, 4.67, 7.196], [5.944, 1.464, 0.673], [2.293, 10.271, 3.994], [0.312, 2.436, 0.259], [0.476, 8.255, 6.662], [2.482, 3.717, 9.938], [3.131, 5.237, 1.5], [5.806, 7.435, 8.2], [6.485, 6.262, 5.432], [5.059, 1.269, 3.456], [0.626, 6.119, 4.666], [5.38, 9.623, 5.485], [2.98, 9.183, 7.124], [8.224, 1.225, 2.441], [6.152, 6.984, 2.726], [8.114, 3.256, 10.727], [4.364, 9.63, 2.211], [1.725, 5.813, 7.424], [7.989, 0.545, 8.384], [3.964, 1.05, 6.372], [1.548, 0.898, 8.281], [8.244, 3.84, 3.268], [9.912, 3.545, 5.507]], "Zn": [[4.528, 3.129, 3.02], [5.165, 5.657, 1.168], [6.321, 0.344, 2.259], [5.977, 3.488, 7.646], [9.225, 9.252, 10.186], [9.048, 4.17, 7.121], [2.744, 6.921, 0.617], [3.341, 8.57, 3.414], [5.796, 8.623, 1.452], [0.492, 10.733, 4.589], [9.285, 6.293, 10.624], [0.721, 4.773, 6.149], [5.038, 8.895, 7.231], [0.524, 3.83, 9.602], [4.067, 8.367, 9.555], [8.032, 7.422, 2.011], [1.329, 2.666, 3.762], [3.369, 10.236, 5.526], [10.121, 1.324, 1.648], [2.224, 7.454, 6.331], [8.66, 10.464, 3.564], [7.044, 4.638, 9.998], [6.753, 7.638, 9.925], [4.634, 5.839, 5.603]]}}, "structure_relaxed_by_dft": {"cubic_cell_side_angstrom": 10.809, "positions_angstrom": {"In": [[3.331, 5.328, 8.883], [1.012, 0.405, 10.288], [6.615, 8.162, 4.51], [3.104, 0.412, 2.075], [3.583, 0.742, 8.438], [9.102, 1.904, 9.601], [2.313, 5.718, 3.394], [0.312, 8.779, 2.002], [9.911, 4.889, 3.696], [3.742, 3.092, 5.91], [5.948, 0.924, 5.306], [9.911, 7.605, 5.24], [7.63, 6.77, 7.293], [0.216, 7.148, 8.49], [4.402, 2.732, 10.644], [6.442, 0.292, 9.78]], "Mg": [[8.872, 2.235, 4.272], [1.782, 3.678, 1.087], [1.001, 9.889, 7.548], [8.695, 10.471, 6.719], [0.431, 1.937, 6.87], [6.861, 5.239, 3.595], [7.371, 2.885, 1.675]], "O": [[10.182, 9.25, 3.814], [7.059, 9.359, 10.786], [2.763, 2.432, 2.341], [3.801, 4.473, 4.324], [10.64, 1.471, 3.557], [9.577, 7.971, 0.966], [8.002, 0.663, 5.178], [0.364, 9.24, 9.329], [5.254, 2.026, 8.795], [5.918, 2.941, 5.768], [1.68, 2.977, 5.714], [4.872, 9.981, 8.901], [9.655, 0.261, 10.76], [7.448, 6.214, 0.343], [1.15, 10.561, 1.462], [4.794, 7.432, 0.251], [3.397, 7.174, 4.781], [10.591, 0.169, 6.369], [5.869, 4.114, 2.133], [2.555, 7.19, 9.538], [1.971, 7.599, 2.269], [10.243, 2.984, 8.213], [5.077, 4.655, 10.122], [7.177, 9.387, 2.884], [7.443, 4.682, 8.055], [9.614, 6.071, 6.836], [8.133, 8.582, 6.052], [8.752, 7.615, 9.021], [0.797, 4.275, 2.701], [3.175, 0.903, 10.648], [0.08, 5.648, 9.98], [8.715, 6.633, 3.698], [4.339, 4.665, 7.197], [5.948, 1.469, 0.674], [2.292, 10.259, 3.985], [0.318, 2.426, 0.249], [0.477, 8.25, 6.651], [2.494, 3.713, 9.931], [3.133, 5.227, 1.496], [5.783, 7.409, 8.186], [6.491, 6.246, 5.437], [5.042, 1.263, 3.449], [0.627, 6.111, 4.661], [5.371, 9.615, 5.466], [2.976, 9.175, 7.121], [8.211, 1.219, 2.444], [6.105, 6.958, 2.738], [8.115, 3.257, 10.723], [4.363, 9.622, 2.211], [1.727, 5.809, 7.426], [7.991, 0.542, 8.383], [3.967, 1.051, 6.37], [1.542, 0.896, 8.268], [8.23, 3.827, 3.263], [9.901, 3.54, 5.495]], "Zn": [[4.515, 3.13, 3.011], [5.168, 5.666, 1.177], [6.314, 0.332, 2.255], [5.986, 3.492, 7.635], [9.2, 9.248, 10.164], [9.05, 4.171, 7.121], [2.739, 6.915, 0.616], [3.332, 8.556, 3.408], [5.785, 8.615, 1.45], [0.489, 10.719, 4.584], [9.273, 6.298, 10.611], [0.72, 4.766, 6.153], [5.039, 8.881, 7.214], [0.543, 3.827, 9.574], [4.044, 8.384, 9.539], [8.017, 7.427, 2.015], [1.333, 2.663, 3.766], [3.366, 10.226, 5.518], [10.114, 1.322, 1.648], [2.225, 7.445, 6.319], [8.65, 10.443, 3.557], [7.039, 4.638, 9.998], [6.723, 7.625, 9.921], [4.639, 5.831, 5.603]]}}, "run_times": ["r²SCAN response to a field in our DFT code, 4 runs (97 to 104 atoms): 29 to 32 s each on one H100."]}